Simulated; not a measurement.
{"formula": "TiAs2", "space_group": "C2/m", "property": "Bader charges", "method": {"name": "r²SCAN, with Bader's analysis of the density", "program": "our DFT code", "known_error": "In our tests on over 100 crystals, our DFT code's and VASP's mean charges of an element differed by 0.01 e in the median, and by about 0.3 e at most, in perchlorates, where our DFT code's match a calculation with all the electrons."}, "notes": ["Sites are numbered by element in the order of the structure's list, and are given only where an element's atoms differ by 0.05 e or more.", "A Bader charge is not an oxidation state: in a salt it's usually smaller, and in an alloy it also counts how the atoms share the space.", "Our own script averages the atoms' charges, and gives any maximum of the density on a bond between two like atoms of a non-metal or metalloid to those atoms.", "Electrons between the atoms, as in an electride, count as an atom's unless the density has a maximum there."], "caution": "The crystal's structure or ground state is in some doubt; see the notes after the results.", "structure": {"cell": {"a": 9.085, "b": 3.515, "c": 7.129, "beta": 112.94}, "sites": [["Ti", "4i", 0.1712, 0, 0.1773], ["As", "4i", 0.1514, 0, 0.539], ["As", "4i", 0.4458, 0, 0.1416]], "relaxed_in": "r²SCAN", "starting_structure": "a calculated one from the Alexandria database"}, "values": {"mean_charges_e": {"Ti": 1.42, "As": -0.71}, "charges_of_unlike_sites_e": {"As1": -0.48, "As2": -0.94}, "mean_basin_volumes_Å3": {"Ti": 10.2, "As": 21.1}}, "ground_state": {"method": "r²SCAN", "program": "our DFT code", "energy_above_hull_meV_per_atom": 56, "magnetic_order": "none"}, "notes_on_the_results": {"notes": ["The remaining notes are on the crystal's structure and ground state.", "Another structure of this formula, one from the Materials Project in space group Pnnm, lies 44 meV per atom below the crystal."]}, "run_times": {"this_property": ["Our DFT code, r²SCAN single point with Bader charges (6 atoms, 864 k-points): 38 s on 4 vCPUs (Intel Xeon)."]}}